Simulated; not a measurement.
{"formula": "Rb4Np3PuO12", "space_group": "C2/m", "property": "Bader charges", "method": {"name": "r²SCAN+U (U = 1 eV on Np and 1 eV on Pu), with Bader's analysis of the density", "program": "our DFT code", "known_error": "In our tests on over 100 crystals, our DFT code's and VASP's mean charges of an element differed by 0.01 e in the median, and by about 0.3 e at most, in perchlorates, where our DFT code's match a calculation with all the electrons."}, "notes": ["Sites are numbered by element in the order of the structure's list, and are given only where an element's atoms differ by 0.05 e or more.", "A Bader charge is not an oxidation state: in a salt it's usually smaller, and in an alloy it also counts how the atoms share the space.", "Our own script averages the atoms' charges, and gives any maximum of the density on a bond between two like atoms of a non-metal or metalloid to those atoms.", "The values leave out spin–orbit coupling.", "The remaining notes are on the crystal's structure and ground state.", "The ground state's moments on neptunium and plutonium are the spins alone, without the orbital moments that spin–orbit coupling brings. The real moments on neptunium and plutonium, and their order, may be quite different, or they may vanish.", "r²SCAN+U can choose the wrong magnetic order, or give one to a crystal that really has none.", "With a U, an order of the f orbitals can distort a crystal far more than it really does."], "caution": "The crystal's structure or ground state is in some doubt; see the notes after the results.", "values": {"mean_charges_e": {"Rb": 0.84, "Np": 2.74, "Pu": 2.47, "O": -1.17}, "charges_of_unlike_sites_e": {"Np1": 2.82, "Np2": 2.7}, "mean_basin_volumes_Å3": {"Rb": 22.3, "Np": 14.8, "Pu": 16.3, "O": 14.6}}, "structure": {"cell": {"a": 8.645, "b": 12.226, "c": 7.501, "beta": 124.99}, "sites": [["Rb", "2a", 0, 0, 0], ["Rb", "2b", 0, 0.5, 0], ["Rb", "4f", 0.25, 0.25, 0.5], ["Np", "2c", 0, 0, 0.5], ["Np", "4e", 0.25, 0.25, 0], ["Pu", "2d", 0, 0.5, 0.5], ["O", "4g", 0, 0.2516, 0], ["O", "4i", 0.2509, 0, 0.4995], ["O", "8j", 0.1168, 0.1179, 0.7343], ["O", "8j", 0.1332, 0.3688, 0.7684]], "relaxed_in": "r²SCAN+U (U = 1 eV on Np and 1 eV on Pu)", "starting_structure": "a calculated one from the Alexandria database"}, "ground_state": {"method": "r²SCAN+U", "program": "our DFT code", "energy_above_hull_meV_per_atom": 50, "magnetic_order": "antiferromagnetic", "kind_of_order_is_decided_in_this_method": false}, "notes_on_the_results": {"notes": ["The remaining notes are on the crystal's structure and ground state.", "The crystal's structure is within 0.1 Å of space group I4/mmm.", "The crystal's relaxation began in space group Im-3m with 20 atoms in the primitive cell, and didn't keep that symmetry.", "The magnetic order is undecided, since the lowest states are too close to rank with confidence.", "The gap depends on the order: in r²SCAN+U and on the same k-points, another state, with a net moment of 9.0 μB per formula unit, has a gap that is 0.22 eV narrower."]}, "run_times": {"this_property": ["Our DFT code, r²SCAN+U single point with Bader charges (40 atoms, 54 k-points, spin-polarised): 2.6 min on 16 vCPUs (Intel Xeon)."]}}